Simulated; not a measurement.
{"formula": "Ba4CaCu2O6(CO3)", "space_group": "Amm2", "property": "relaxed structure and formation energy", "method": {"name": "r²SCAN", "program": "dft", "known_error": "On oxides and halides in our tests, it missed measured formation enthalpies by 0.07 eV per atom and volumes by 1% on average. Its competing phases and elements may have used any of our builds. Put on one zero, their energies agreed within 0.13 meV per atom in nine of ten, but about one magnetic run in fifty ended in another state."}, "notes": ["A learned potential took the relaxation's first steps, and DFT finished it. No distortion of lower symmetry was looked for, except any that an order of spins or orbitals brings, so the crystal may be unstable against one.", "The hull is built from a list of measured and predicted phases of these elements, in the same method. Most of those were relaxed by a learned potential and then loosely by DFT, which in a few left the potential's cell as it was.", "In our tests the cohesive energies of 22 transition metals missed by 0.4 eV per atom on average, and a compound carries its elements' errors in proportion.", "A label such as Cu1 counts that element's sites, in the structure's order.", "Our list of phases has no other structure of this formula, so none was compared.", "The relaxed crystal is itself among the listed phases, one from the Materials Project."], "caution": "Some of these results are doubtful; see the notes after them.", "values": {"formation_energy_eV_per_atom": -2.311, "energy_above_hull_meV_per_atom": 0, "cohesive_energy_eV_per_atom": 5.32, "band_gap_eV": 0.57, "gap_is_direct": false, "least_direct_gap_eV": 0.78, "density_g_per_cm3": 5.33, "volume_Å3_per_atom": 16.0, "magnetic_order": "none", "dimensions_of_bonding": 3, "is_polar": true, "nearest_neighbours_Å": {"C–O": 1.29, "Cu–O": 1.79, "Ca–O": 2.21, "Ba–O": 2.77}, "neighbours": {"Ba": "9 O at 2.77 to 3.34 Å", "Ca": "6 O at 2.21 to 2.31 Å [CaO₆ octahedron]", "Cu1": "4 O (2 at 1.81, 1 at 1.83 and 1 at 1.85 Å) [CuO₄ square]", "Cu2": "2 O at 1.79 Å (178° apart)", "C": "3 O at 1.29 Å", "O1, O2, O4 and O6": "1 Cu at 1.79 to 1.85 Å, 1 Ca at 2.21 to 2.31 Å and 4 Ba at 2.77 to 2.98 Å", "O3": "1 C at 1.29 Å and 4 Ba at 3.00 Å", "O5": "1 C at 1.29 Å and 4 Ba (2 at 2.83 and 2 at 3.34 Å)"}, "shortest_distances_of_other_pairs_Å": {"Ba–Cu": 3.44, "Ba–Ca": 3.45, "Ba–C": 3.48, "Ba–Ba": 3.82}, "lowest_mixture_of_other_formulas": [{"formula": "Ba2CuO3", "space_group": "Immm", "share_of_atoms": 0.353, "formation_energy_eV_per_atom": -2.188, "structure_is_from": "the Materials Project"}, {"formula": "BaCO3", "space_group": "Pnma", "share_of_atoms": 0.294, "formation_energy_eV_per_atom": -2.45, "structure_is_from": "the Materials Project"}, {"formula": "BaCuO2", "space_group": "Cmcm", "share_of_atoms": 0.235, "formation_energy_eV_per_atom": -1.864, "structure_is_from": "the Materials Project"}, {"formula": "CaO", "space_group": "Fm-3m", "share_of_atoms": 0.118, "formation_energy_eV_per_atom": -3.219, "structure_is_from": "the Materials Project"}], "energy_above_that_mixture_meV_per_atom": 0}, "structure": {"cell": {"a": 8.188, "b": 8.032, "c": 8.271}, "sites": [["Ba", "8f", 0.2333, 0.2479, 0], ["Ca", "2a", 0, 0, 0.254], ["Cu", "2a", 0, 0, 0.7512], ["Cu", "2b", 0.5, 0, 0.2672], ["C", "2b", 0.5, 0, 0.7776], ["O", "2a", 0, 0, 0.5295], ["O", "2a", 0, 0, 0.9748], ["O", "2b", 0.5, 0, 0.9342], ["O", "4c", 0.2812, 0, 0.2641], ["O", "4c", 0.3624, 0, 0.702], ["O", "4d", 0, 0.2253, 0.7513]], "relaxed_in": "r²SCAN", "before_relaxation": {"source": "a calculated one from the Materials Project", "space_group": "Amm2", "cell": {"a": 8.312, "b": 8.146, "c": 8.411}, "sites": [["Ba", "8f", 0.2322, 0.2473, 0], ["Ca", "2a", 0, 0, 0.2543], ["Cu", "2a", 0, 0, 0.7519], ["Cu", "2b", 0.5, 0, 0.2576], ["C", "2b", 0.5, 0, 0.7563], ["O", "2a", 0, 0, 0.5294], ["O", "2a", 0, 0, 0.9757], ["O", "2b", 0.5, 0, 0.9113], ["O", "4c", 0.2811, 0, 0.2545], ["O", "4c", 0.3637, 0, 0.68], ["O", "4d", 0, 0.226, 0.7527]]}}, "notes_on_the_results": {"notes": ["With a gap as narrow as this crystal's, r²SCAN can put the wrong valley lowest, as it does in Ge.", "Through its 9 O, Ba shares faces with 5 Ba and 2 Ca, edges with 2 Cu and 1 C, and corners with 10 Ba, 2 Cu and 1 C. Through its 6 O, Ca shares faces with 8 Ba, and corners with 6 Cu. Through its 4 O, Cu1 shares edges with 8 Ba, and corners with 4 Ca. Through its 2 O, Cu2 shares corners with 8 Ba and 2 Ca. Through its 3 O, C shares edges with 4 Ba, and corners with 4 Ba.", "The formation energy is relative to bcc Ba, fcc Ca, fcc Cu, graphite and O₂ molecules.", "No moments survive from a start with parallel spins.", "The band gap is indirect, from the zone-boundary point k = (0.5, 0, 0) to the zone-boundary point k = (0.5, 0, 1). The least direct gap lies at the zone-boundary point k = (0.5, 0, 0). Here k is in the reciprocal axes of the conventional cell.", "At its size, the gap in r²SCAN is typically 20 to 40% too narrow, by our tests, and can be under half the real one."]}, "run_times": {"relaxation_and_ground_state": ["r²SCAN single point, 2 runs (17 atoms): 22 s (32 k-points, spin-polarised) and 55 s (150 k-points) on 4 vCPUs (AMD EPYC).", "r²SCAN single point (17 atoms, 256 k-points): 18 s on 16 vCPUs (AMD EPYC).", "r²SCAN relaxation (17 atoms, 72 k-points, 5 steps): 16 s on 16 vCPUs (AMD EPYC).", "r²SCAN single point with band energies (17 atoms, 108 k-points, bands at 110 k-points): 29 s on 16 vCPUs (AMD EPYC).", "r²SCAN single point with band energies (17 atoms, 108 k-points, bands at 23 k-points): 34 s on 4 vCPUs (AMD EPYC).", "Together these used 24 vCPU-minutes."]}}